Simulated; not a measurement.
{"formula": "RbSb(PO4)2", "space_group": "P-3", "property": "Bader charges", "method": {"name": "r²SCAN, with Bader's analysis of the density", "program": "our DFT code", "known_error": "In our tests on over 100 crystals, our DFT code's and VASP's mean charges of an element differed by 0.01 e in the median, and by about 0.3 e at most, in perchlorates, where our DFT code's match a calculation with all the electrons."}, "notes": ["Sites are numbered by element in the order of the structure's list, and are given only where an element's atoms differ by 0.05 e or more.", "A Bader charge is not an oxidation state: in a salt it's usually smaller, and in an alloy it also counts how the atoms share the space.", "Our own script averages the atoms' charges, and gives any maximum of the density on a bond between two like atoms of a non-metal or metalloid to those atoms.", "The values leave out spin–orbit coupling.", "The remaining notes are on the crystal's structure and ground state.", "The gap in r²SCAN is typically 20 to 30% too narrow, by our tests."], "values": {"mean_charges_e": {"Rb": 0.92, "Sb": 3.26, "P": 3.88, "O": -1.49}, "charges_of_unlike_sites_e": {"O1": -1.54, "O2": -1.48}, "mean_basin_volumes_Å3": {"Rb": 27.8, "Sb": 8.4, "P": 2.9, "O": 16.1}}, "structure": {"cell": {"a": 4.818, "c": 8.828}, "sites": [["Rb", "1a", 0, 0, 0], ["Sb", "1b", 0, 0, 0.5], ["P", "2d", "1/3", "2/3", 0.3016], ["O", "2d", "1/3", "2/3", 0.1343], ["O", "6g", 0.0515, 0.3494, 0.3675]], "relaxed_in": "r²SCAN", "starting_structure": "a calculated one, made by putting other elements into a structure from the Materials Project or the Crystallography Open Database and relaxing it with the learned potential PET-OMat"}, "ground_state": {"method": "r²SCAN", "program": "our DFT code", "energy_above_hull_meV_per_atom": 0, "magnetic_order": "none"}, "notes_on_the_results": {"notes": ["The basins leave out 4% of the cell, where the density is under 0.001 electrons per bohr³."]}, "run_times": {"this_property": ["Our DFT code, r²SCAN single point with Bader charges (12 atoms, 243 k-points): 16 s on 4 vCPUs (Intel Xeon)."]}}